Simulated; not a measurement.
{"formula": "FrCo3O6", "space_group": "C2/m", "property": "effective masses", "method": {"name": "r²SCAN+U without spin–orbit coupling or phonons, as the bare bands' conductivity masses, averaged over each edge's carriers at 300 K", "program": "The DFT code and BoltzTraP2 26.3.1"}, "notes": ["A carrier's mass is the harmonic mean over directions.", "The distance to the next band is the least at one k-point, among the states within 0.1 eV of the edge.", "Spin–orbit coupling on its heavy atoms can change the masses markedly.", "The moments are held in their order, which a real crystal may have lost at 300 K. Another order, even of nearly the same energy, can halve or double a heavy mass.", "Values are capped at 50 mₑ. A heavier mass is only rough, and the interpolation's noise can make it far too light.", "These masses can depend strongly on the U, and with the same U two codes differed by a quarter in one of our tests. Real carriers in such a crystal may hop as small polarons, which are left out.", "The remaining notes are on the crystal's structure and ground state.", "Nearly all the compounds of Fr from which the hull is built are copies of like elements' compounds, so a missing competing phase is likelier than usual.", "In our tests on oxides, the gap in r²SCAN with a U missed measured ones by 0.5 eV on average, and was about as often too wide as too narrow.", "r²SCAN+U can choose the wrong magnetic order, or give one to a crystal that really has none."], "caution": "Some of these results are doubtful; see the notes after them.", "values": {"electron_mass_mₑ": 27, "electron_masses_by_direction_mₑ": {"along b": 18, "at 4° from a": 20, "at 4° from the normal to the ab plane": "over 50"}, "electron_density_of_states_mass_mₑ": 16, "effective_density_of_conduction_states_at_300_K_per_cm3": 1.5e+21, "distance_to_the_next_conduction_band_of_its_spin_eV": 0.16, "hole_mass_mₑ": 3.1, "hole_masses_by_direction_mₑ": {"at 4° from a": 2.2, "along b": 2.4, "at 4° from the normal to the ab plane": 11}, "hole_density_of_states_mass_mₑ": 5.2, "effective_density_of_valence_states_at_300_K_per_cm3": 2.9e+20, "distance_to_the_next_valence_band_of_its_spin_eV": 0.0}, "structure": {"cell": {"a": 4.877, "b": 8.432, "c": 7.429, "beta": 104.34}, "sites": [["Fr", "2a", 0, 0, 0], ["Co", "2d", 0, 0.5, 0.5], ["Co", "4h", 0, 0.1667, 0.5], ["O", "4i", 0.2143, 0, 0.6331], ["O", "8j", 0.2176, 0.3311, 0.6322]], "relaxed_in": "r²SCAN+U (U = 2.3 eV on Co)", "starting_structure": "a guess, made by putting other elements into another crystal's structure, with its cell estimated from like compounds, by learned potentials and a fit to DFT's volumes"}, "ground_state": {"method": "r²SCAN+U", "program": "dft", "energy_above_hull_meV_per_atom": 0, "magnetic_order": "antiferromagnetic"}, "notes_on_the_results": {"notes": ["Electrons: 18.3 mₑ along b, 19.9 at 4° from a and 190 at 4° from the normal to the ab plane, with a harmonic mean of 27.2. Their density-of-states mass, with all bands and valleys, is 15.5 mₑ. At the edge's own wavevector, the next band of its spin lies 0.19 eV higher. Among the states within 0.1 eV of the edge, that vertical distance falls to about 0.16 eV.", "The magnetic cell is twice as large as the crystal's primitive cell. That folds the bands, so the next band can be the same one, brought from another wavevector."], "on_the_method": {"known_error": "We have no test on magnets or on bands as narrow as its electrons' and holes', whose masses depend strongly on the functional and the U, and whose real carriers often hop as small polarons."}}, "run_times": {"this_property": ["r²SCAN+U single point with band energies, 6 runs (20 atoms, 160 k-points, spin-polarised): from 40 s (bands at 54 k-points) to 1.7 min (bands at 320 k-points) on 16 vCPUs, summing to 7.3 min.", "BoltzTraP2, band interpolation and Boltzmann transport (20 atoms, 20 bands, 578 irreducible k-points): 11 s on 4 vCPUs (AMD EPYC).", "Together these used 2.0 vCPU-hours."]}}